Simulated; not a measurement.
{"formula": "MnIr4Ga3", "space_group": "Pmmm", "property": "electric field gradients and quadrupole couplings", "method": {"name": "r²SCAN", "program": "dft", "known_error": "These runs use the DFT code's usual PAW data, as the ground state did."}, "notes": ["The gradients are for atoms at rest. Vzz is the tensor's principal value of largest size. A coupling is the size of eQVzz/h, for the isotope's tabulated quadrupole moment Q (Stone, IAEA, INDC(NDS)-0833, 2021). A site's number counts its element's sites in the structure's order.", "Spin–orbit coupling is left out, which can move the gradients at and beside Ir. In our tests it moved some heavy elements' by next to nothing, and Bi's in Bi₂Se₃ by over half.", "The remaining notes are on the crystal's structure and ground state.", "r²SCAN can give a metal moments that are too large, or that the real one lacks, and can choose the wrong order."], "caution": "Some of these results are doubtful; see the notes after them.", "values": {"sites": {"Mn": {"Vzz_1e21_V_per_m2": 2.23, "asymmetry": 0.89, "isotope": "55Mn", "quadrupole_coupling_size_MHz": 17.8, "highest_NQR_line_MHz": 4.79}, "Ir1": {"Vzz_1e21_V_per_m2": 8.1, "asymmetry": 0.49, "Vzz_axis": "along c", "isotope": "191Ir", "quadrupole_coupling_size_MHz": 160, "highest_NQR_line_MHz": 83.1}, "Ir2": {"Vzz_1e21_V_per_m2": 4.21, "asymmetry": 0.06, "Vzz_axis": "along a", "isotope": "191Ir", "quadrupole_coupling_size_MHz": 83.2, "highest_NQR_line_MHz": 41.6}, "Ir3": {"Vzz_1e21_V_per_m2": -3.14, "asymmetry": 0.88, "Vzz_axis": "along c", "isotope": "191Ir", "quadrupole_coupling_size_MHz": 61.9, "highest_NQR_line_MHz": 34.7}, "Ga1": {"Vzz_1e21_V_per_m2": 1.94, "asymmetry": 0.77, "isotope": "69Ga", "quadrupole_coupling_size_MHz": 8.03, "highest_NQR_line_MHz": 4.39}, "Ga2": {"Vzz_1e21_V_per_m2": 1.21, "asymmetry": 0.19, "isotope": "69Ga", "quadrupole_coupling_size_MHz": 5.01, "highest_NQR_line_MHz": 2.52}}}, "structure": {"cell": {"a": 3.027, "b": 4.285, "c": 8.553}, "sites": [["Mn", "1a", 0, 0, 0], ["Ir", "1f", 0.5, 0.5, 0], ["Ir", "1h", 0.5, 0.5, 0.5], ["Ir", "2s", 0.5, 0, 0.2573], ["Ga", "1c", 0, 0, 0.5], ["Ga", "2r", 0, 0.5, 0.2448]], "relaxed_in": "r²SCAN", "starting_structure": "a calculated one from the Alexandria database"}, "ground_state": {"method": "r²SCAN", "program": "dft", "energy_above_hull_meV_per_atom": 9, "magnetic_order": "antiferromagnetic"}, "notes_on_the_results": {"notes": ["At Ir1, a coarser mesh of k-points changes the gradient by 8%.", "At Ir2, a coarser mesh of k-points changes the gradient by 8%.", "At Ir3, a coarser mesh of k-points changes the gradient by 12%.", "By Löwdin's projections in the DFT code, Ir1's d orbitals hold 8.17 electrons, and dxy + dx²−y² − (dxz + dyz)/2 − dz² is +0.04, with z along the axis of Vzz; Ir2's d orbitals hold 8.14 electrons, and dxy + dx²−y² − (dxz + dyz)/2 − dz² is 0.00, with z along the axis of Vzz; Ir3's d orbitals hold 8.16 electrons, and dxy + dx²−y² − (dxz + dyz)/2 − dz² is −0.02, with z along the axis of Vzz. These counts move charge from anions to cations, so they compare only between sites with like neighbours, and to about 0.03 electron. A positive imbalance makes Vzz more positive, but uneven p orbitals, which aren't counted, often outweigh it.", "The gradient at Ir1, Ir2 and Ir3 is less sure than the known error says.", "At Mn, Ga1 and Ga2, a coarser mesh of k-points may change the gradient by up to a quarter, or by 0.04 × 10²¹ V/m² where it is small.", "The gradients are those of the magnetic state, whose order, uneven filling of the orbitals or slight distortion can give a site a gradient or an asymmetry that the structure's symmetry forbids. Where it makes a site's atoms differ, the largest is given. Vzz runs from −3.14 to −2.89 at Ir3. An NQR line leaves out the hyperfine field of that order, which would split it.", "Where the asymmetry is near 1, Vzz's sign and axis say little.", "The remaining notes are on the crystal's structure and ground state.", "The crystal lies 9 meV per atom above another structure of this formula, one built by analogy with a form of MnRu₄Ga₃, in space group I4/mmm."]}, "run_times": {"this_property": ["r²SCAN single point with electric field gradients (32 atoms, 216 k-points, spin-polarised): 5.0 min on 16 vCPUs (Intel Xeon).", "r²SCAN single point with electric field gradients on a coarser k-mesh as a check (32 atoms, 112 k-points, spin-polarised): 3.1 min on 16 vCPUs (Intel Xeon).", "r²SCAN single point (32 atoms, 192 k-points, spin-polarised): 3.0 min on 16 vCPUs (AMD EPYC).", "Together these used 3.0 vCPU-hours."]}}